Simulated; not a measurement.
{"formula": "V3MnGa", "space_group": "C2/m", "property": "Bader charges", "method": {"name": "r²SCAN, with Bader's analysis of the density", "program": "our DFT code", "known_error": "In our tests on over 100 crystals, our DFT code's and VASP's mean charges of an element differed by 0.01 e in the median, and by about 0.3 e at most, in perchlorates, where our DFT code's match a calculation with all the electrons."}, "notes": ["Sites are numbered by element in the order of the structure's list, and are given only where an element's atoms differ by 0.05 e or more.", "A Bader charge is not an oxidation state: in a salt it's usually smaller, and in an alloy it also counts how the atoms share the space.", "Our own script averages the atoms' charges, and gives any maximum of the density on a bond between two like atoms of a non-metal or metalloid to those atoms.", "Electrons between the atoms, as in an electride, count as an atom's unless the density has a maximum there.", "The remaining notes are on the crystal's structure and ground state.", "r²SCAN can give a metal moments that are too large, or that the real one lacks, and can choose the wrong order.", "r²SCAN's large moments on V made several metals' volumes over 5% too large in our tests."], "values": {"mean_charges_e": {"V": 0.41, "Mn": -0.43, "Ga": -0.79}, "charges_of_unlike_sites_e": {"V1": 0.44, "V2": 0.33, "V3": 0.45}, "mean_basin_volumes_Å3": {"V": 12.4, "Mn": 14.5, "Ga": 16.8}}, "structure": {"cell": {"a": 8.965, "b": 4.207, "c": 7.454, "beta": 103.58}, "sites": [["V", "4i", 0.0569, 0, 0.3602], ["V", "4i", 0.1484, 0, 0.0586], ["V", "4i", 0.2403, 0, 0.7529], ["Mn", "4i", 0.3435, 0, 0.4563], ["Ga", "4i", 0.4516, 0, 0.1602]], "relaxed_in": "r²SCAN", "starting_structure": "a calculated one from the Alexandria database"}, "ground_state": {"method": "r²SCAN", "program": "our DFT code", "energy_above_hull_meV_per_atom": 100, "magnetic_order": "antiferromagnetic"}, "run_times": {"this_property": ["Our DFT code, r²SCAN single point with Bader charges (20 atoms, 384 k-points, spin-polarised): 1.8 min on 16 vCPUs (Intel Xeon)."]}}